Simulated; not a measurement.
{"material": "amorphous Be₀.₈Si₀.₂O₁.₂ on GaN", "family": "amorphous insulators on GaN and silicon carbide", "design": {"channel": "GaN", "host": "Be", "guest": "Si", "share": 0.2, "nitrogen": 0}, "what": "one cell of amorphous Be₀.₈Si₀.₂O₁.₂", "formula": "Be52O78Si13", "method": "Quenched from the melt with the learned potential PET-MAD, which also gave the vibrations, and relaxed with its cell in r²SCAN (our DFT code). The gap with vibrations is from one snapshot, so its difference from the gap at rest is noisy. A gap is at Γ. It passes over one filled level for every 20 anions, and up to as many empty ones that are spread over fewer than ten atoms. The optical permittivity is from r²SCAN in VASP.", "check_against_measurements": {"summary": "Barriers for holes were compared with 18 photoemission values from three groups, mostly of simple oxides on GaN. A change of insulator within one group's values was 0.63 eV off, against 1.03 eV for predicting no change, but among the metal oxides alone it was hardly better than predicting no change. Barriers for electrons failed the same check (1.6 eV off, no better than no change), and oxynitrides, the interface's own dipole and the other properties are unchecked.", "properties": {"barrier for holes": {"bar": "missed, with an error in a change of 0.63 eV, where 0.5 was allowed and predicting no change gives 1.03", "least_change_taken_as_resolved": "0.65 eV"}}, "failed": {"barrier for electrons": "an error in a change of 1.63 eV, against a bar of 0.50 and 1.60 for predicting no change"}}, "known_limit": "Against 12 measured cases on GaN and SiC, ten of this method's conduction edges were within about 0.8 eV, as often high as low. MgO's was about 3 eV too low, and that of an oxide of Al and Ti 1.5 eV too high. So a change in the barrier for electrons between insulators was no better than predicting none.", "caveats": ["By our own rule, a cell is partly crystallised if its cations' strongest Bragg peak is over half a perfect crystal's. Glassy ones have 0.15 to 0.4 of it, and some lie between.", "The hybrid's gaps of these glasses can miss those of real films by about 2 eV either way. Silica's is 9.9 eV against a measured 8.9 (Afanas'ev and Stesmans, 2000), and MgO's barriers on GaN are 2.3 eV for holes and 0.1 for electrons, against a measured 1.2 and 2.8 (Supardan and colleagues, 2019)."], "quench_ps": 14.7, "partly_crystallised": false, "density_g_cm3": 2.393, "optical_permittivity_zz": 2.515, "gap_ev": {"r2scan": 5.176, "hse06": 6.335, "dielectric_dependent_pbe0": 8.57, "dielectric_dependent_pbe0_with_vibrations": 8.365}, "cations": {"Be": {"anions_around": 3.596, "median_bond_angstrom": 1.61}, "Si": {"anions_around": 4.077, "median_bond_angstrom": 1.633}}, "largest_force_left_ev_angstrom": 0.043, "structure_from_learned_potential": {"lattice_angstrom": [[11.325, 0.0, 0.0], [0.0, 11.325, 0.0], [0.0, 0.0, 11.325]], "sites_fractional": [["Be", 0.7364, 0.0828, 0.416], ["O", 0.8167, 0.1537, 0.7269], ["O", 0.0767, 0.5669, 0.985], ["O", 0.2185, 0.7562, 0.0683], ["O", 0.9405, 0.0059, 0.5862], ["Be", 0.9389, 0.9737, 0.3015], ["O", 0.1805, 0.7992, 0.863], ["Be", 0.2347, 0.6935, 0.7976], ["Be", 0.3313, 0.0558, 0.868], ["O", 0.6825, 0.5161, 0.4045], ["Be", 0.4779, 0.8643, 0.9608], ["O", 0.3163, 0.092, 0.7344], ["O", 0.1863, 0.5101, 0.3603], ["Be", 0.2016, 0.7554, 0.2093], ["O", 0.1459, 0.9923, 0.9856], ["O", 0.6605, 0.6712, 0.0363], ["O", 0.3457, 0.3116, 0.1378], ["O", 0.185, 0.8536, 0.3096], ["Be", 0.1433, 0.5464, 0.2314], ["Si", 0.7683, 0.5819, 0.0653], ["O", 0.7243, 0.8076, 0.2718], ["Be", 0.12, 0.3019, 0.8713], ["Be", 0.4701, 0.3683, 0.3521], ["Si", 0.437, 0.9626, 0.1669], ["Be", 0.8173, 0.522, 0.422], ["O", 0.9524, 0.7444, 0.8903], ["O", 0.9523, 0.8382, 0.3232], ["O", 0.7556, 0.4073, 0.7505], ["Be", 0.2964, 0.8076, 0.3702], ["O", 0.7159, 0.0119, 0.5397], ["O", 0.6868, 0.1225, 0.9257], ["Be", 0.6565, 0.0398, 0.0521], ["Be", 0.4026, 0.4658, 0.5682], ["O", 0.4811, 0.5057, 0.0818], ["Si", 0.2348, 0.8728, 0.9805], ["O", 0.9967, 0.7781, 0.6798], ["Be", 0.5333, 0.6516, 0.1174], ["O", 0.5693, 0.3431, 0.2478], ["O", 0.1651, 0.3994, 0.7794], ["Be", 0.5993, 0.4856, 0.505], ["O", 0.637, 0.1617, 0.1248], ["O", 0.3572, 0.9227, 0.9066], ["O", 0.4206, 0.0886, 0.2426], ["Si", 0.0615, 0.1268, 0.2506], ["Si", 0.6917, 0.869, 0.5341], ["Be", 0.9639, 0.0788, 0.4811], ["O", 0.1928, 0.1464, 0.1961], ["O", 0.6141, 0.5411, 0.6331], ["Be", 0.8235, 0.0806, 0.6076], ["O", 0.3755, 0.3754, 0.9132], ["O", 0.4749, 0.8714, 0.264], ["Be", 0.8521, 0.3033, 0.7402], ["Be", 0.2285, 0.0658, 0.0752], ["O", 0.8887, 0.6518, 0.1034], ["O", 0.1585, 0.3328, 0.9996], ["O", 0.9607, 0.3384, 0.6585], ["O", 0.6062, 0.1431, 0.3665], ["O", 0.4678, 0.9277, 0.6588], ["Si", 0.321, 0.5681, 0.3626], ["O", 0.7931, 0.6421, 0.7544], ["Be", 0.3385, 0.7044, 0.5867], ["O", 0.9911, 0.2502, 0.2823], ["Be", 0.3042, 0.461, 0.8095], ["O", 0.3838, 0.2473, 0.364], ["Be", 0.393, 0.0376, 0.6357], ["O", 0.8041, 0.0135, 0.3182], ["Be", 0.5756, 0.7863, 0.3088], ["Be", 0.5833, 0.6936, 0.9272], ["Si", 0.5354, 0.8174, 0.7196], ["Be", 0.9887, 0.919, 0.6739], ["O", 0.2887, 0.5962, 0.8872], ["O", 0.3047, 0.953, 0.1127], ["O", 0.8402, 0.5213, 0.5642], ["Be", 0.6413, 0.2278, 0.0085], ["O", 0.7692, 0.9694, 0.0933], ["O", 0.8138, 0.5057, 0.9578], ["O", 0.6218, 0.3604, 0.9856], ["Be", 0.7533, 0.9324, 0.2212], ["Be", 0.9038, 0.266, 0.3963], ["O", 0.4549, 0.7026, 0.6856], ["Be", 0.764, 0.3988, 0.8963], ["Be", 0.5079, 0.4436, 0.9509], ["Be", 0.9447, 0.4347, 0.5512], ["O", 0.2362, 0.5211, 0.1221], ["Si", 0.4622, 0.1273, 0.3819], ["O", 0.0335, 0.9562, 0.7912], ["Be", 0.1114, 0.4595, 0.063], ["O", 0.3904, 0.4758, 0.7015], ["Be", 0.4971, 0.5671, 0.7251], ["Si", 0.835, 0.7617, 0.3532], ["Be", 0.3642, 0.4596, 0.1564], ["Be", 0.8908, 0.0214, 0.0673], ["Be", 0.079, 0.7715, 0.3504], ["O", 0.5756, 0.8442, 0.4534], ["O", 0.524, 0.5692, 0.8686], ["O", 0.853, 0.2866, 0.8897], ["Be", 0.5972, 0.4178, 0.1315], ["O", 0.3458, 0.8137, 0.4958], ["Be", 0.1977, 0.1627, 0.7168], ["O", 0.3506, 0.5797, 0.5023], ["O", 0.3111, 0.1495, 0.977], ["O", 0.3144, 0.6904, 0.2927], ["O", 0.2194, 0.6915, 0.6645], ["O", 0.9815, 0.0378, 0.171], ["O", 0.4943, 0.4046, 0.4877], ["Be", 0.1213, 0.5645, 0.4685], ["Be", 0.9678, 0.6463, 0.9818], ["Be", 0.6462, 0.558, 0.2825], ["O", 0.5649, 0.818, 0.8593], ["Be", 0.4533, 0.8958, 0.5076], ["Be", 0.9627, 0.612, 0.2134], ["Si", 0.3001, 0.2919, 0.0038], ["O", 0.0885, 0.6945, 0.4731], ["Be", 0.9877, 0.3873, 0.2842], ["Si", 0.7516, 0.5336, 0.679], ["O", 0.0263, 0.4706, 0.1904], ["O", 0.1738, 0.2433, 0.6094], ["O", 0.9132, 0.4025, 0.4037], ["Be", 0.2018, 0.6207, 0.0128], ["O", 0.5602, 0.6578, 0.2541], ["Be", 0.0481, 0.8239, 0.829], ["O", 0.5307, 0.9635, 0.056], ["O", 0.0859, 0.4702, 0.5609], ["O", 0.4213, 0.0464, 0.4918], ["O", 0.8533, 0.1707, 0.4737], ["O", 0.0857, 0.6737, 0.2376], ["O", 0.7102, 0.4996, 0.1704], ["O", 0.9184, 0.0738, 0.9433], ["O", 0.7992, 0.7868, 0.4888], ["Be", 0.0563, 0.0529, 0.8825], ["O", 0.8726, 0.6236, 0.3333], ["Be", 0.6123, 0.2176, 0.2421], ["O", 0.1111, 0.1757, 0.8258], ["Si", 0.1063, 0.3592, 0.6524], ["Si", 0.8179, 0.1481, 0.8718], ["O", 0.6674, 0.8233, 0.6657], ["O", 0.0415, 0.0553, 0.3743], ["O", 0.3958, 0.4716, 0.2925], ["O", 0.4566, 0.7272, 0.0171], ["Be", 0.3256, 0.2116, 0.236], ["Be", 0.9009, 0.7155, 0.7691], ["Be", 0.4121, 0.6215, 0.9412], ["Be", 0.1007, 0.7242, 0.6055]]}, "structure_after_r2scan": {"lattice_angstrom": [[11.242, 0.011, 0.122], [0.011, 11.357, 0.041], [0.122, 0.041, 11.315]], "sites_fractional": [["Be", 0.734, 0.0828, 0.4163], ["O", 0.8128, 0.1545, 0.7262], ["O", 0.08, 0.5686, 0.9847], ["O", 0.2197, 0.7566, 0.0663], ["O", 0.9375, 0.0069, 0.5855], ["Be", 0.939, 0.9743, 0.2994], ["O", 0.1819, 0.8021, 0.861], ["Be", 0.2347, 0.6955, 0.7955], ["Be", 0.3315, 0.0564, 0.868], ["O", 0.6834, 0.5173, 0.4061], ["Be", 0.479, 0.8618, 0.9637], ["O", 0.3164, 0.0929, 0.7354], ["O", 0.1843, 0.509, 0.3604], ["Be", 0.205, 0.7527, 0.2081], ["O", 0.1465, 0.9944, 0.9826], ["O", 0.6633, 0.6691, 0.034], ["O", 0.3483, 0.3101, 0.1375], ["O", 0.1915, 0.8512, 0.3069], ["Be", 0.145, 0.5465, 0.231], ["Si", 0.7717, 0.581, 0.0645], ["O", 0.7233, 0.8088, 0.2707], ["Be", 0.1186, 0.3029, 0.8742], ["Be", 0.4719, 0.3665, 0.3545], ["Si", 0.4306, 0.9589, 0.1712], ["Be", 0.8185, 0.5245, 0.424], ["O", 0.9531, 0.7471, 0.8907], ["O", 0.954, 0.8391, 0.3182], ["O", 0.7542, 0.4089, 0.7534], ["Be", 0.3118, 0.8084, 0.3585], ["O", 0.7127, 0.0125, 0.5407], ["O", 0.6836, 0.1192, 0.9265], ["Be", 0.6554, 0.0377, 0.0541], ["Be", 0.4014, 0.4644, 0.5687], ["O", 0.4871, 0.5023, 0.0855], ["Si", 0.2347, 0.8739, 0.9791], ["O", 0.9942, 0.7814, 0.6796], ["Be", 0.5337, 0.6473, 0.118], ["O", 0.5739, 0.3416, 0.2505], ["O", 0.1635, 0.4014, 0.7819], ["Be", 0.6, 0.4837, 0.5073], ["O", 0.6336, 0.1598, 0.1256], ["O", 0.3605, 0.9233, 0.907], ["O", 0.4185, 0.0845, 0.2457], ["Si", 0.0598, 0.1291, 0.2481], ["Si", 0.6906, 0.87, 0.5323], ["Be", 0.9611, 0.0795, 0.4793], ["O", 0.1931, 0.1483, 0.1943], ["O", 0.6143, 0.5414, 0.6338], ["Be", 0.8195, 0.0821, 0.6077], ["O", 0.3767, 0.3791, 0.9152], ["O", 0.4565, 0.8641, 0.2713], ["Be", 0.8499, 0.3045, 0.7419], ["Be", 0.2282, 0.0673, 0.0729], ["O", 0.8907, 0.6523, 0.1027], ["O", 0.1583, 0.3327, 0.0018], ["O", 0.9606, 0.3378, 0.6594], ["O", 0.6039, 0.1411, 0.3674], ["O", 0.464, 0.9249, 0.6588], ["Si", 0.3207, 0.565, 0.3621], ["O", 0.7909, 0.6436, 0.7572], ["Be", 0.3358, 0.7031, 0.583], ["O", 0.9881, 0.2517, 0.2807], ["Be", 0.3042, 0.4622, 0.8105], ["O", 0.3824, 0.2462, 0.3642], ["Be", 0.3921, 0.0366, 0.6367], ["O", 0.8034, 0.0135, 0.3186], ["Be", 0.571, 0.7852, 0.31], ["Be", 0.5873, 0.692, 0.9259], ["Si", 0.5325, 0.8156, 0.7201], ["Be", 0.988, 0.9221, 0.6728], ["O", 0.2897, 0.5993, 0.8847], ["O", 0.3014, 0.9541, 0.112], ["O", 0.8414, 0.5235, 0.5659], ["Be", 0.6389, 0.2255, 0.0084], ["O", 0.7697, 0.9698, 0.0941], ["O", 0.8181, 0.5021, 0.9589], ["O", 0.6253, 0.3589, 0.9842], ["Be", 0.753, 0.9338, 0.2222], ["Be", 0.9003, 0.2681, 0.3965], ["O", 0.452, 0.7015, 0.6872], ["Be", 0.761, 0.3972, 0.9008], ["Be", 0.51, 0.4444, 0.9528], ["Be", 0.9454, 0.4352, 0.553], ["O", 0.2391, 0.5203, 0.1209], ["Si", 0.4587, 0.1255, 0.3832], ["O", 0.0371, 0.9591, 0.7872], ["Be", 0.1128, 0.4608, 0.0632], ["O", 0.3908, 0.4753, 0.7019], ["Be", 0.4968, 0.5663, 0.7247], ["Si", 0.8353, 0.763, 0.3502], ["Be", 0.3669, 0.4575, 0.1572], ["Be", 0.8917, 0.0216, 0.0658], ["Be", 0.0826, 0.7727, 0.3497], ["O", 0.5753, 0.8471, 0.4511], ["O", 0.5256, 0.5694, 0.8683], ["O", 0.8506, 0.284, 0.8899], ["Be", 0.6003, 0.4174, 0.1345], ["O", 0.3472, 0.8096, 0.4912], ["Be", 0.1996, 0.1657, 0.7172], ["O", 0.3491, 0.5771, 0.5016], ["O", 0.313, 0.151, 0.976], ["O", 0.3167, 0.6842, 0.2878], ["O", 0.2161, 0.6917, 0.6633], ["O", 0.9815, 0.0411, 0.1682], ["O", 0.4953, 0.4018, 0.4899], ["Be", 0.1202, 0.5662, 0.4687], ["Be", 0.9726, 0.6499, 0.9821], ["Be", 0.6481, 0.559, 0.284], ["O", 0.5654, 0.8166, 0.8589], ["Be", 0.4506, 0.894, 0.5084], ["Be", 0.9642, 0.6127, 0.2125], ["Si", 0.3011, 0.2924, 0.0046], ["O", 0.087, 0.6956, 0.4723], ["Be", 0.9888, 0.3881, 0.2846], ["Si", 0.7513, 0.5351, 0.6819], ["O", 0.0272, 0.4718, 0.1902], ["O", 0.1787, 0.2483, 0.6105], ["O", 0.9152, 0.4035, 0.4061], ["Be", 0.2046, 0.6219, 0.012], ["O", 0.5609, 0.6579, 0.2548], ["Be", 0.0493, 0.827, 0.8261], ["O", 0.5311, 0.9563, 0.0636], ["O", 0.0861, 0.4731, 0.5639], ["O", 0.4171, 0.0447, 0.4937], ["O", 0.8501, 0.1714, 0.4733], ["O", 0.0873, 0.6733, 0.2369], ["O", 0.7126, 0.5, 0.1717], ["O", 0.9174, 0.0722, 0.9403], ["O", 0.7993, 0.7884, 0.4861], ["Be", 0.0568, 0.0544, 0.8798], ["O", 0.8726, 0.6249, 0.3324], ["Be", 0.6135, 0.216, 0.2434], ["O", 0.1112, 0.1783, 0.8268], ["Si", 0.107, 0.3617, 0.6546], ["Si", 0.8159, 0.1462, 0.8707], ["O", 0.665, 0.8209, 0.6631], ["O", 0.0399, 0.0557, 0.3716], ["O", 0.3963, 0.4672, 0.2938], ["O", 0.4568, 0.7243, 0.0183], ["Be", 0.326, 0.2113, 0.2362], ["Be", 0.8992, 0.7178, 0.7714], ["Be", 0.4123, 0.6261, 0.9356], ["Be", 0.0982, 0.7256, 0.604]]}, "run_times": ["r²SCAN and HSE06 on the channel's crystal in our DFT code (4 atoms): 11 s on 16 vCPUs (Intel Xeon).", "melt, quench and vibrations of the glass with PET-MAD, 6 runs (143 atoms): 2,353 to 3,556 s each on 4 vCPUs (AMD EPYC).", "r²SCAN relaxation of the glass in our DFT code, 6 runs (143 atoms): 131 to 321 s each on 16 vCPUs (AMD EPYC, Intel Xeon).", "levels of the glass in our DFT code, once with HSE06 and twice with dielectric-dependent PBE0, 6 runs (143 atoms): 154 to 404 s each on 16 vCPUs (AMD EPYC, Intel Xeon).", "melt and quench of the insulator on the channel with PET-MAD, 10 runs (320 atoms): 1,354 to 3,474 s each on 16 vCPUs (AMD EPYC).", "r²SCAN relaxation of the stack in our DFT code, 10 runs (410 atoms): 277 to 821 s each on 16 vCPUs (AMD EPYC, Intel Xeon)."]}